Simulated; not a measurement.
{"material": "A free film of non-polar orthorhombic (Pbcn) HfO2 with (010) faces, 6 layers of cations thick, at its crystal's own lattice, bare", "series": ["A free film of HfO2, about 1.5 nm thick, at its crystal's own lattice, bare. What changes is the phase and its face.", "A free film of HfO2 with faces that come from the fluorite cube's {100}, 6 layers of cations thick, at its crystal's own lattice, bare. What changes is the phase and its face.", "A free film of a compound in the phase non-polar orthorhombic (Pbcn) with (010) faces, 6 layers of cations thick, at its crystal's own lattice, bare. What changes is the compound.", "A free film of non-polar orthorhombic (Pbcn) HfO2 with (010) faces, at its crystal's own lattice, bare. What changes is the thickness.", "A free film of non-polar orthorhombic (Pbcn) HfO2 with (010) faces, 6 layers of cations thick, at its crystal's own lattice, with both faces ended alike. What changes is the ending."], "method": "Plane-wave PAW DFT in VASP 6.6.1, with static nuclei and a 600 eV cutoff, on a neutral periodic film of Hf12O24 with 14 Å of vacuum and a dipole correction. It was cut from the crystal's r²SCAN+rVV10 structure (indexed on a cell of 4.899, 5.708 and 5.204 Å at 90.0°, 90.0° and 90.0°), with a face of 4.899 × 5.204 Å at 90.0°. Energies are on a 2×2 k-mesh that is shifted off Γ. Levels are on a 2×2 one with Γ, which can miss a band's edge, and so are HSE06's energies, as differences from r²SCAN+rVV10's. One-shot HSE06 is HSE06's energy and levels on r²SCAN+rVV10's orbitals, without self-consistency. There is no vibrational energy, substrate or electrode. The learned potential PET-MAD, with an electrostatic term of ours, relaxed 298 arrangements of a face on 2 cuts between the layers of cations, with the inside held, and then 10 whole films. It also relaxed 3 starts made from the forms that like films take at another thickness or strain, in a smaller cell or in a like compound. With steps from PET-MAD, r²SCAN+rVV10 relaxed 1 structure. No larger cell was searched, and no other phase unless this film or a like one fell into it. Every atom was free, with no symmetry. The other functionals' values are single points on that structure and on its crystal's. By our own marks, a film keeps its phase if at most a twentieth of its middle layers' bonds break, as few are new, and as vectors they lie within 0.35 Å of the crystal's on average. A bond that moves by over 1.2 Å counts as broken.", "known_errors": ["r²SCAN+rVV10's bare surface energies, as means over Wulff shapes, against 17 measured on oxides, nearly all by calorimetry on powders: 28% off on average (our mark is 25%), and 7 are too large in size; the changes between them are 79% off (mark 50%), and 37 of 49 go the right way. This missed our marks. The measurements disagree too: monoclinic ZrO2 has 3.45 J/m² by its heat of solution (Radha et al., 2009), and 1.93 by that of adsorbing water (Drazin and Castro, 2015).", "r²SCAN+rVV10's shifts of the outer atoms, against 18 from diffraction on TiO2, Al2O3, MgO and ZnO: 64% off on average (our mark is 40%), and 12 are too large in size; 16 of 18 have the right sign. This missed our marks.", "The crystals' ionisation energies in HSE06, one-shot or self-consistent, against 9 from photoemission on oxides and GaN: 7% off on average (our mark is 10%), and 3 are too large in size; the changes between them are 71% off (mark 50%), and 24 of 27 go the right way. This missed our marks.", "A search with twice the effort, from another seed, found a lower form, by over 0.02 J/m², in 0 of 40 bare films that keep their phase. The largest gain was 0.00 J/m², or 0% of their mean surface energy.", "The records give the forms so found, but a film with no such start may have missed as much.", "In PBEsol, Quantum ESPRESSO's energies for each area differ from VASP's by 1.1% on average, in 82 of our bare films.", "On average over the 348 of our bare HfO2 films that had both, one-shot HSE06 differs from self-consistent HSE06 by 0.3% in the energy for each area, +0.05 eV (+0.6%) in the ionisation energy and +0.13 eV (+2.5%) in the gap.", "Another code, our DFT code, with its own PAW files, puts the polar, antipolar and tetragonal crystals' r²SCAN+rVV10 energies over the monoclinic's within 2.1 meV per cation of VASP's, and within 3.5%."], "thickness_at_the_crystal's_density_nm": 1.71, "r²SCAN+rVV10_phase": "Of the 36 bonds that its middle has as cut, it has broken 0, and it has made 0 new. As vectors they lie 0.02 Å from the crystal's. The coordination there is 5.9. So it keeps its phase.", "energies": {"about": "The film's energy over that of its crystal, for the area of its two faces, so it's their mean.", "surface_energy_J_per_m2": {"r²SCAN+rVV10": 1.743, "r²SCAN": 1.532, "PBEsol": 1.42, "LDA": 1.624, "one-shot HSE06": 1.416, "HSE06": 1.412, "spread_as_percent_of_the_main_value": 19}, "the_compound's_usual_phase": "monoclinic (P2₁/c)", "the_film's_energy_over_that_phase's_crystal_meV_per_cation": {"r²SCAN+rVV10": 582.7, "r²SCAN": 499.0, "PBEsol": 509.7, "LDA": 615.6, "one-shot HSE06": 440.9, "HSE06": 440.1}, "its_own_crystal's_part_of_that_meV_per_cation": {"r²SCAN+rVV10": 120.4, "r²SCAN": 92.7, "PBEsol": 133.1, "LDA": 184.9, "one-shot HSE06": 65.4, "HSE06": 65.5}}, "r²SCAN+rVV10_stress": {"about": "The film's stress beyond its crystal's, as the mean of its two faces. It's positive where a face would shrink, and x is along the cell's first axis.", "surface_stress_N_per_m": {"xx": 1.07, "yy": 3.45, "xy": 4.57}}, "levels_eV": {"the_top's_vacuum_over_the_bottom's": {"r²SCAN+rVV10": 0.0, "r²SCAN": 0.0, "PBEsol": 0.0, "LDA": 0.0, "HSE06": 0.0}, "about_the_edges": "Against the vacuum beside each face. The film's own edges are its last filled and first empty levels, wherever in the film they lie. The crystal's edges are those of the bulk, placed by the mean potential at the middle layers' cations, so they leave out surface states and confinement.", "the_film's_own_edges": {"r²SCAN+rVV10": {"top": {"ionisation_energy": 7.31, "electron_affinity": 2.65}, "bottom": {"ionisation_energy": 7.31, "electron_affinity": 2.65}, "gap": 4.66}, "one-shot HSE06": {"top": {"ionisation_energy": 8.08, "electron_affinity": 2.17}, "bottom": {"ionisation_energy": 8.08, "electron_affinity": 2.17}, "gap": 5.91}, "HSE06": {"top": {"ionisation_energy": 8.02, "electron_affinity": 2.23}, "bottom": {"ionisation_energy": 8.02, "electron_affinity": 2.23}, "gap": 5.79}}, "the_crystal's_edges": {"r²SCAN+rVV10": {"top": {"ionisation_energy": 7.84, "electron_affinity": 2.45}, "bottom": {"ionisation_energy": 7.83, "electron_affinity": 2.45}, "gap": 5.38}, "one-shot HSE06": {"top": {"ionisation_energy": 8.58, "electron_affinity": 1.98}, "bottom": {"ionisation_energy": 8.58, "electron_affinity": 1.98}, "gap": 6.6}, "HSE06": {"top": {"ionisation_energy": 8.55, "electron_affinity": 2.06}, "bottom": {"ionisation_energy": 8.55, "electron_affinity": 2.06}, "gap": 6.49}}}, "r²SCAN+rVV10_structure": {"about": "Coordinations are Hoppe's effective ones, with their weighted bond lengths. An anion's charge is Bader's, with its hydrogens'. A face's anions are those down to 1.2 Å under its outer layer of cations. As cut, each layer has cations at more than one height, and the spacings are between the layers' mean heights, not between single planes.", "space_group_within_0.05_A": "P2/c", "its_cut_leaves_two_like_faces": true, "the_crystal": {"coordination": 5.9, "bond_A": 2.081, "bader_charge_e": 2.67, "anions": ["8 O on 3 cations at 2.09 Å, -1.33 e"]}, "layers_of_cations_from_the_top": {"coordination": [4.8, 5.8, 5.9, 5.9, 5.8, 4.8], "bond_A": [2.037, 2.08, 2.081, 2.081, 2.08, 2.037], "bader_charge_e": [2.59, 2.66, 2.66, 2.66, 2.66, 2.59]}, "spacings_between_them_A": [2.795, 2.841, 2.845, 2.841, 2.795], "their_changes_from_the_crystal's_percent": [-2.1, -0.5, -0.3, -0.5, -2.1], "each_face's_anions_and_any_foreign_ones_inside": {"top": ["2 O on 2 cations at 2.01 Å, -1.28 e", "2 O on 3 cations at 2.07 Å, -1.31 e"], "bottom": ["2 O on 2 cations at 2.01 Å, -1.28 e", "2 O on 3 cations at 2.07 Å, -1.31 e"]}, "cell_A": [[4.899, 0.0, 0.0], [0.0, 5.204, 0.0], [0.0, 0.0, 29.9]], "fractional_positions": {"O": "0.7528 0.9686 0.7654; 0.2446 0.5277 0.7654; 0.2681 0.0589 0.7083; 0.7293 0.4375 0.7083; 0.2687 0.5663 0.6713; 0.7287 0.9301 0.6713; 0.2253 0.0719 0.6145; 0.7720 0.4244 0.6145; 0.7713 0.9235 0.5758; 0.2259 0.5727 0.5758; 0.2719 0.0731 0.5196; 0.7253 0.4230 0.5196; 0.2719 0.5731 0.4804; 0.7252 0.9230 0.4804; 0.2259 0.0726 0.4242; 0.7713 0.4234 0.4242; 0.2253 0.5717 0.3855; 0.7719 0.9242 0.3855; 0.7286 0.4297 0.3287; 0.2687 0.0660 0.3287; 0.2681 0.5586 0.2917; 0.7292 0.9371 0.2917; 0.7528 0.4684 0.2346; 0.2446 0.0275 0.2346", "Hf": "0.9987 0.2482 0.7435; 0.4987 0.7482 0.7287; 0.4987 0.2481 0.6546; 0.9987 0.7481 0.6306; 0.9986 0.2481 0.5605; 0.4986 0.7481 0.5346; 0.4986 0.2480 0.4654; 0.9986 0.7480 0.4395; 0.9987 0.2479 0.3694; 0.4987 0.7479 0.3454; 0.4987 0.2479 0.2713; 0.9987 0.7479 0.2565"}}, "run_times": ["a crystal's r²SCAN+rVV10 relaxation in VASP, with steps from PET-MAD, 2 runs (12 atoms): 415 to 473 s each on 16 vCPUs (AMD EPYC).", "a search of the faces with the learned potential PET-MAD, 2 runs (36 atoms): 144 to 445 s each on 16 vCPUs (AMD EPYC, Intel Xeon).", "a film's r²SCAN+rVV10 relaxation in VASP, with steps from PET-MAD (36 atoms): 876 s on 16 vCPUs (AMD EPYC).", "relaxations with the learned potential PET-MAD, 2 runs (36 atoms): 41 to 61 s each on 8 vCPUs (AMD EPYC, Intel Xeon).", "a film's single points in VASP, in r²SCAN+rVV10, r²SCAN, PBEsol and the LDA, with Bader's charges by critic2 (36 atoms): 399 s on 16 vCPUs (AMD EPYC).", "a film's one-shot HSE06 single point in VASP, after one in r²SCAN+rVV10 (36 atoms): 317 s on 16 vCPUs (AMD EPYC).", "a film's HSE06 single point in VASP, after one in r²SCAN+rVV10 (36 atoms): 1,347 s on 32 vCPUs (Intel Xeon).", "a crystal's single points in VASP, in r²SCAN+rVV10, r²SCAN, PBEsol and the LDA, with Bader's charges by critic2 (12 atoms): 131 s on 8 vCPUs (Intel Xeon).", "a crystal's one-shot HSE06 single point in VASP, after one in r²SCAN+rVV10, 3 runs (12 atoms): 96 to 192 s each on 8 vCPUs (AMD EPYC).", "a crystal's HSE06 single point in VASP, after one in r²SCAN+rVV10 (12 atoms): 729 s on 16 vCPUs (AMD EPYC).", "a crystal's single points in VASP, in r²SCAN+rVV10, r²SCAN, PBEsol and the LDA, with Bader's charges by critic2, 2 runs (12 atoms): 176 to 228 s each on 16 vCPUs (AMD EPYC).", "a crystal's HSE06 single point in VASP, after one in r²SCAN+rVV10, 2 runs (12 atoms): 583 to 905 s each on 32 vCPUs (AMD EPYC)."]}